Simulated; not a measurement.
{"formula": "Na3Nd2DyTe6", "space_group": "C2/m", "property": "electric field gradients and quadrupole couplings", "method": {"name": "r²SCAN+rVV10", "program": "our DFT code", "known_error": "In our tests on 74 crystals, 83 quadrupole couplings of various elements lay typically 10% from the measured ones, and within 25% four times in five, though small ones can be far off."}, "notes": ["The gradients are for atoms at rest. Vzz is the tensor's principal value of largest size. A coupling is the size of eQVzz/h, for the isotope's tabulated quadrupole moment Q (Stone, IAEA, INDC(NDS)-0833, 2021). A site's number counts its element's sites in the structure's order.", "Spin–orbit coupling is left out, which can move the gradients at and beside Te. In our tests it moved some heavy elements' by next to nothing, and Bi's in Bi₂Se₃ by over half.", "Any hyperfine field from the 4f moments of Nd and Dy is left out.", "The remaining notes are on the crystal's structure and ground state.", "Nd and Dy are calculated as trivalent, with their 4f electrons held in the core, so those moments and levels are left out. Their PAW files are pslibrary's, regenerated with an added f projector that was set by agreement with VASP.", "The gap in r²SCAN+rVV10 is typically 20 to 30% too narrow, by our tests.", "With spin–orbit coupling a gap in r²SCAN+rVV10 is usually too narrow, so it needn't be nearer the real one than the gap without.", "The ground state's values with spin–orbit coupling are our DFT code's without it, plus the changes that VASP finds in r²SCAN, since our DFT code can't add it with our PAW files that hold 4f electrons in the core."], "caution": "The crystal's structure or ground state is in some doubt; see the notes after the results.", "values": {"sites": {"Na1": {"Vzz_1e21_V_per_m2": 0.176, "asymmetry": 0.3, "Vzz_axis": "towards a neighbouring Te", "isotope": "23Na", "quadrupole_coupling_size_MHz": 0.443, "highest_NQR_line_MHz": 0.225}, "Na2": {"Vzz_1e21_V_per_m2": -0.09, "asymmetry": 0.01, "Vzz_axis": "towards a neighbouring Te", "isotope": "23Na", "quadrupole_coupling_size_MHz": 0.226, "highest_NQR_line_MHz": 0.113}, "Nd": {"Vzz_1e21_V_per_m2": null}, "Dy": {"Vzz_1e21_V_per_m2": null}, "Te1": {"Vzz_1e21_V_per_m2": 1.43, "asymmetry": 0.17}, "Te2": {"Vzz_1e21_V_per_m2": 1.36, "asymmetry": 0.08}}}, "structure": {"cell": {"a": 7.747, "b": 13.419, "c": 7.869, "beta": 109.17}, "sites": [["Na", "2a", 0, 0, 0], ["Na", "4g", 0, 0.3309, 0], ["Nd", "4h", 0, 0.1663, 0.5], ["Dy", "2d", 0, 0.5, 0.5], ["Te", "4i", 0.2549, 0, 0.7405], ["Te", "8j", 0.2429, 0.3372, 0.7405]], "relaxed_in": "r²SCAN+rVV10", "starting_structure": "a calculated one from the Alexandria database"}, "ground_state": {"method": "r²SCAN+rVV10", "program": "our DFT code", "energy_above_hull_meV_per_atom": 2, "magnetic_order_without_4f_moments": "none"}, "notes_on_the_results": {"notes": ["In 10²¹ V/m², Vzz comes out as +0.25 (asymmetry 0.34) at Nd and −1.21 (asymmetry 0.20) at Dy. That isn't given as a value, since the 4f electrons are frozen as a round shell, which leaves out their own gradient.", "The remaining notes are on the crystal's structure and ground state.", "The ground state's band edges weren't searched for again with spin–orbit coupling, so its gap with that may be too wide."]}, "run_times": {"this_property": ["Our DFT code, r²SCAN+rVV10 single point with electric field gradients (12 atoms, 96 k-points): 6 s on 16 vCPUs (AMD EPYC)."]}}